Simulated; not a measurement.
{"formula": "AgGa4", "space_group": "Cmcm", "property": "plasma frequency and Fermi velocity", "method": {"name": "r²SCAN", "program": "The DFT code and BoltzTraP2 26.3.1", "known_error": "In our tests on 28 metals, its plasma frequencies missed the measured ones by 13% in the median and were mostly too high, most of all in the magnets Fe and FeSn, at 1.7 and 2.6 times the measured."}, "notes": ["BoltzTraP2 interpolated the bands from 1259 irreducible k-points. The sums over the Fermi surface are at 300 K, without spin–orbit coupling. The plasma frequency is Drude's, unscreened. All electrons are taken to have one mean free path λ, which isn't calculated. Correlations that make electrons heavier are left out."], "values": {"plasma_frequency_eV": 6.2, "rms_fermi_velocity_1e5_m_per_s": 9.77, "resistivity_times_mean_free_path_1e-16_ohm_m2": 13.1, "lowest_plasma_frequency_eV": 5.23, "highest_plasma_frequency_eV": 7.15, "resistivity_times_mean_free_path_along_best_axis_1e-16_ohm_m2": 10.1, "resistivity_times_mean_free_path_along_worst_axis_1e-16_ohm_m2": 17.9}, "structure": {"cell": {"a": 6.225, "b": 13.952, "c": 4.306}, "sites": [["Ag", "4c", 0, 0.0652, 0.25], ["Ga", "8g", 0.2029, 0.7036, 0.25], ["Ga", "8g", 0.2064, 0.4133, 0.25]], "relaxed_in": "r²SCAN", "starting_structure": "a calculated one from the Alexandria database"}, "ground_state": {"method": "r²SCAN", "program": "dft", "energy_above_hull_meV_per_atom": 65, "magnetic_order": "none"}, "notes_on_the_results": {"notes": ["The plasma frequency is 7.15 eV along c, 6.06 along a and 5.23 along b, with a root mean square of 6.20. On their own k-mesh, these sums have 0.29 states per eV and atom at the Fermi level.", "The resistivity times λ is 10.1 × 10⁻¹⁶ Ω m² along c, 13.3 along a and 17.9 along b, with a harmonic mean of 13.1."]}, "run_times": {"this_property": ["r²SCAN single point with band energies, 7 runs (10 atoms, 240 k-points): from 6 s (bands at 210 k-points) to 27 s (bands at 1,259 k-points) on 16 vCPUs, summing to 2.0 min.", "BoltzTraP2, band interpolation and Boltzmann transport, 4 runs (10 atoms, 6 bands): from 8 s (81 irreducible k-points) to 13 s (1,259 irreducible k-points) on 4 vCPUs (AMD EPYC), summing to 44 s.", "Together these used 35 vCPU-minutes."]}}